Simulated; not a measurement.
{"formula": "Cs2CoFeS4", "space_group": "Fddd", "property": "magnetic ground state among collinear orders", "method": {"name": "r²SCAN+rVV10", "program": "dft", "known_error": "On metals of V to Ni other than oxides and halides in our tests, it told rightly whether a magnet has a net moment or is an antiferromagnet in 82 of 96, made strong magnets' net moments 14% too large on average, and gave moments to 13 of 22 that have no magnetic order. Its competing phases and elements may have used any of our builds. Put on one zero, their energies agreed within 0.13 meV per atom in nine of ten, but about one magnetic run in fifty ended in another state."}, "notes": ["The moments are spins alone, and a site's is that within a sphere whose radius is about 0.4 of its atom's shortest bond.", "The polarisation is averaged over about 0.1 eV.", "Without a U, r²SCAN+rVV10 can turn an insulating sulfide or selenide with moments into a metal, as r²SCAN did GaV₄S₈ in our tests, though most such metals had no gap in HSE06 either.", "r²SCAN+rVV10 can give a metal moments that are too large, or that the real one lacks, and can choose the wrong order."], "caution": "Some of these results are doubtful; see the notes after them.", "structure": {"origin_choice": 2, "cell": {"a": 5.474, "b": 13.691, "c": 24.159}, "sites": [["Cs", "16g", 0.125, 0.125, 0.4483], ["Co", "8a", 0.125, 0.125, 0.125], ["Fe", "8b", 0.125, 0.125, 0.625], ["S", "32h", 0.1273, 0.2842, 0.9252]], "relaxed_in": "r²SCAN+rVV10", "starting_structure": "a calculated one from the Alexandria database"}, "values": {"magnetic_order": "ferrimagnetic", "kind_of_order_is_decided_in_this_method": false, "net_moment_μB_per_formula_unit": 1.0, "magnetisation_T": 0.051, "site_moments_μB": {"Co": -2.17, "Fe": 3.21}, "spin_polarisation_at_fermi_level_percent": 100, "whole_band_gap_of_the_insulating_spin_eV": 1.51, "list_of_orders": [{"order": "spins opposed in all of the Co–Fe pairs at 2.75 Å, all at 6.97 Å and all of the Co–Co pairs at 7.04 Å", "energy_meV_per_magnetic_atom": -243}, {"order": "the ground state's order (spins opposed in all of the Co–Fe pairs at 2.75 Å, all at 6.97 Å and none of the Co–Co pairs at 7.04 Å)", "energy_meV_per_magnetic_atom": -243}, {"order": "spins opposed in all of the Co–Fe pairs at 2.75 Å, all at 6.97 Å and half of the Co–Co pairs at 7.04 Å", "energy_meV_per_magnetic_atom": -243}, {"order": "parallel spins", "energy_meV_per_magnetic_atom": 0}]}, "ground_state": {"method": "r²SCAN+rVV10", "program": "dft", "energy_above_hull_meV_per_atom": 13}, "notes_on_the_results": {"notes": ["By their coarse meshes of k-points, the list's energies can be several meV off.", "The magnetic order is undecided, since the lowest states are too close to rank with confidence. One of them has opposed spins and no net moment, and the values are for another. Spins are opposed in all of the Co–Fe pairs at 2.74 Å.", "This is the lowest state found from 15 collinear starts. The list's distances and energies, per Co or Fe atom, are from rougher runs with fewer k-points, on the structure relaxed from parallel spins. With the two compared states relaxed and with the full k-points, this state lies 258 meV per Co or Fe atom below parallel spins. The order that is lowest in the list ends 0.8 meV per Co or Fe atom above this one. The list leaves out further states, from −241 up.", "It is a half-metal, with its gap in the minority spin."]}}